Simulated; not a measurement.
{"fragment": "Al(CH3)3Cl", "formula": "AlC3H9Cl", "covered_by": "C*, 12 in the cell, or 8.6 a nm²", "face": "Al₃Ta(110)", "about": "Part of a network of reactions for the thermal atomic layer deposition of Al3Ta on itself. The slab was cut from the crystal at rev-vdW-DF2's lattice (a = 3.846, c = 8.550 Å), and is 8.1 Å thick, with its lowest 57% of atoms held and Al outermost. In rev-vdW-DF2 it had the lowest surface energy of 23 endings of 9 low-index faces that aren't polar, each in its smallest cell, at chemical potentials midway between those of the film's equilibria with its two neighbouring solids. In rev-vdW-DF2's tests of this slab with Cl, CO and an adatom, a finer k-mesh than the energies' moved an energy of adsorption by up to 0.01 eV (0.7%), a wider cell (where the site was the same) by 0.01 eV (0.6%), and more held layers by 0.04 eV (2.3%), where the percentages are of those energies' mean size.", "method": "Plane-wave PAW DFT in our DFT code. rev-vdW-DF2 made the structures and vibrations, from starts that learned potentials proposed, and r²SCAN+rVV10, optB88-vdW and RPBE are single points on those structures. optB88-vdW is close kin to rev-vdW-DF2, so their agreement shows little. RPBE has no dispersion, so it binds large fragments too weakly, to the slab and to each other. A star marks what is adsorbed. Energies are electronic, with no zero-point energy unless they say so. PET-MAD ran with D3 dispersion. The slab is Al66Ta18, with its lowest 48 atoms held, in a cell of 1.40 nm² by 27.5 Å, with a dipole correction. Its k-mesh is 2×2 shifted for structures and 3×3 for energies, which are extrapolated from a Gaussian smearing of 0.2 eV. Each energy had a search for lower electronic states. rev-vdW-DF2's also tested for a magnet, and the other methods have spin only where it found one. In a bond or a structure the slab's atoms are marked (s) and the layer's (l), and z is from the slab's highest atom under the layer alone. Atoms count as bonded within 1.22 times the sum of their covalent radii plus 0.1 Å, and hollows of different stacking aren't told apart. Wavenumbers are with the slab held still, so by the reduced mass the stretch of a bond to one of its atoms is too low, by up to about half where that atom is much the lighter. The layer is held still too, so the stretch of a heavy atom's bond to one of its light atoms can be several times too low. The layer's copies are spectators, and whatever the equation names is added to them. Every structure has that same count, which stay whole on the slab but are arranged anew, and its energy is taken against the layer alone, as its own search arranged it, which needn't be the lowest way. What is added can squeeze the spectators into the rest of a small cell, which can cost more than on a wide face at this coverage. Only a metal atom that is added, bare or in a complex, may bond to spectators, and not if one of its ligands is their like. Any other bond to one counts as another species, and so as another step. Whether such a layer would form, or last at a process's temperature, isn't tested here.", "the_layer_alone_in_rev-vdW-DF2": {"copies_by_their_bonds": {"C to 4 Al and 1 Ta": 6, "C to 3 Al and 1 Ta": 3, "C to 4 Al and 2 Ta": 1, "C to 5 Al and 2 Ta": 1, "C to 5 Al and 1 Ta": 1}, "copies_under_a_slab_atom": 8, "it_rebuilds_the_face": "It moves atoms of the slab by up to about 1.7 Å."}, "known_errors": ["Against 9 binding energies of H, O and small molecules on Ru, Rh and Ir, derived from measurements, the mean absolute error was 0.33 eV (29% of the mean size) in rev-vdW-DF2, 0.49 (43%) in r²SCAN+rVV10, 0.33 (29%) in optB88-vdW and 0.29 (25%) in RPBE. In rev-vdW-DF2, all of them were too strong. RPBE's error is mostly that of NH₃ and two alkanes, which it binds too weakly or not at all. In rev-vdW-DF2, 7 differences between them of over 0.2 eV (0.61 on average) were 25% off, and 100% had the right sign. So rev-vdW-DF2 missed our pass mark (0.2 eV and 25%, with differences under 50% off and 85% right in sign). Trends between faces are barely tested. No measured case had a halogen, a precursor or a large ligand, or was on Mo or a compound.", "In all 26 whole reactions that were checked against tabulated enthalpies (of metal halides, carbonyls and RuO₄), all four methods put the way from the gaseous precursor to the film too far uphill, by a mean 1.6 to 1.9 eV a molecule (47% to 57% of the mean size). Their spread doesn't show this error, and how it's shared among the steps is unknown.", "That check is of clean faces. Among spectators only two values were checked, water's binding among O on Ru and CO's barrier to burning among O on Rh (with 0.44 of a layer, against the measured 0.5), and the mean absolute error was 0.18 eV (20% of the mean size) in rev-vdW-DF2, 0.33 (37%) in r²SCAN+rVV10, 0.18 (21%) in optB88-vdW and 0.27 (30%) in RPBE. These are too few for a pass.", "A lower arrangement may exist. A fragment that is no step's reactant has seldom had such a start.", "Of 161 random states and tops on covered faces, a search twice as long from another seed found one lower by over 0.1 eV for 29 (18%), by 1.12 eV at most, and only a higher one for 25. It found one for 1 of the 2 that had none.", "In 14 random cases with no spin in the narrower cells, VASP's r²SCAN+rVV10 gave the saddles' heights over their two ends within 0.008 eV of this program's on average (1.0% of their mean size), and 0.04 eV at worst."], "search": "The learned potential PET-MAD relaxed 124 starts, and then 64 changes to the lowest. Some were set aside, as two spectators came within bonding distance (67 starts); it broke up (8 starts); one of the slab's atoms left its site (4 starts). Another learned potential relaxed the lowest again. DFT relaxed 2 of the proposed structures.", "reaction": "Al(solid) + 3 CH4(g) + HCl(g) → Al(CH3)3Cl* + 2 H2(g)", "its_energy_eV": {"covered": {"rev-vdW-DF2": -1.28, "r²SCAN+rVV10": -1.48, "optB88-vdW": -1.62, "RPBE": -0.2, "range": "1.42 eV, 124% of their mean size (0.34 eV without RPBE)", "signs": "agree"}, "clean": {"rev-vdW-DF2": -0.4, "r²SCAN+rVV10": -0.31, "optB88-vdW": -0.76, "RPBE": 0.65}}, "rise_from_the_clean_face_eV": {"rev-vdW-DF2": -0.88, "r²SCAN+rVV10": -1.17, "optB88-vdW": -0.86, "RPBE": -0.86, "range": "0.31 eV, 33% of their mean size (0.31 eV without RPBE)", "signs": "agree"}, "in_rev-vdW-DF2": {"bonded": "C to 1 Al; Cl to 1 Al", "bonded_on_the_clean_face": "Cl to 1 Al", "bonds_to_the_slab_Å": {"C10–Al(s)": [2.07], "Cl14–Al(s)": [2.36]}, "own_bonds_Å": {"Al1–C2": 1.95, "Al1–C6": 1.95, "Al1–C10": 2.24, "Al1–Cl14": 2.35}, "bader_charge_e": "not given, as its basins were doubtful", "work_function_eV": {"the_layer_alone": 4.23, "with_it": 3.96}, "to_the_nearest_spectators_Å": ["C10–C(l) 3.24", "C10–C(l) 3.41", "Cl14–C(l) 3.52"], "structure_Å": "Al1 0.00 0.00 2.95; C2 -0.32 1.76 3.73; H3 -1.10 1.72 4.50; H4 -0.63 2.50 2.97; H5 0.59 2.16 4.21; C6 0.48 -1.66 3.86; H7 0.55 -2.51 3.16; H8 -0.27 -1.93 4.62; H9 1.45 -1.57 4.37; C10 1.34 0.23 1.16; H11 2.26 0.43 1.71; H12 0.61 1.06 1.13; H13 0.98 -0.81 1.19; Cl14 -1.88 -0.48 1.61; Al(s) 1.54 0.19 -0.89; Al(s) -1.33 -0.92 -0.65; C(l) -0.34 0.56 -1.58; C(l) 2.41 -1.39 -1.63; C(l) -3.11 -1.21 -1.61"}, "doubts": ["Some of these results are doubtful; see the notes after them."], "notes_on_the_results": {"doubts": ["Al(CH3)3Cl*, with the layer, moves an atom of the slab by about 1.59 Å, so it doesn't simply lie on the face as that was cut."]}, "run_times": ["a search for a fragment's layers with the learned potential PET-MAD (102 atoms): 2,537 s on 16 vCPUs (AMD EPYC).", "anneals by molecular dynamics, and relaxations with a learned potential, and not DFT (96 atoms): 113 s on one shared H100.", "relaxations with a learned potential, and not DFT, 2 runs (96 to 110 atoms): 1 to 2 s each on one shared H100.", "rev-vdW-DF2 relaxation of a slab in our DFT code, 7 runs (96 to 110 atoms): 67 to 516 s each on 16 vCPUs (AMD EPYC, Intel Xeon).", "rev-vdW-DF2 single point on a slab in our DFT code, with a search for lower electronic states, 6 runs (96 to 110 atoms): 50 to 690 s each on 16 vCPUs (AMD EPYC, Intel Xeon).", "a search for a fragment's poses with the learned potential PET-MAD (98 atoms): 677 s on 16 vCPUs (AMD EPYC).", "a search for a fragment's poses among spectators with the learned potential PET-MAD (110 atoms): 854 s on 16 vCPUs (AMD EPYC).", "r²SCAN+rVV10 single point on a slab in our DFT code, with a search for lower electronic states, 3 runs (96 to 110 atoms): 168 to 356 s each on 16 vCPUs (AMD EPYC, Intel Xeon).", "optB88-vdW single point on a slab in our DFT code, with a search for lower electronic states, 3 runs (96 to 110 atoms): 60 to 126 s each on 16 vCPUs (AMD EPYC, Intel Xeon).", "RPBE single point on a slab in our DFT code, with a search for lower electronic states, 3 runs (96 to 110 atoms): 41 to 62 s each on 16 vCPUs (AMD EPYC, Intel Xeon).", "rev-vdW-DF2 force constants of an adsorbate by finite differences in our DFT code, 3 runs (110 atoms): 725 to 1,283 s each on 16 vCPUs (Intel Xeon)."]}